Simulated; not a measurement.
{"formula": "RbAlSiO4", "space_group": "Pna2_1", "property": "point defect", "of": {"defect": "Mn on Al's site"}, "method": {"name": "DD-RSH-CAM supercell at one k-point, with the atoms held where r²SCAN left them after a search in PBEsol, and corrected for its size", "program": "VASP 6.6.1, with our DFT code for the band gap and the permittivities, and pydefect 0.10.1 for the correction", "known_error": "Only four levels of V to Ni in semiconductors were checked, which were 0.5 eV from measured ones on average and up to 1.2."}, "notes": ["Charges from +4 to −2 were calculated, in a supercell of 56 atoms whose images lie 10.2 Å apart. There, at one mean-value k-point, away from Γ, VASP relaxed 38 defect structures with PBEsol, and then, with r²SCAN, the best at each charge that the defect held. A relaxation stops, often at its first step in the second functional, once it is predicted to gain under 4 meV more in the first or 8 meV in the second, and that gain is counted. One that runs out of steps may have up to 50 meV left. The size correction (after Kumagai and Oba) uses a static permittivity of 6.5 to 7.7 by axis.", "Where Mn has a partly filled d or f shell, its levels are less sure, since its structures and spins come from semilocal functionals, and a hybrid too can misplace such a shell.", "Only the nearest neighbours are listed, so longer bonds may be left out.", "In our tests on nine oxides of Zn, Cd or main-group metals, DD-RSH-CAM's gap was always wider than the measured one, by 0.7 eV on average. So this gap may be too wide, and levels may lie nearer one edge or both than is given.", "The remaining notes are on the crystal's structure and ground state.", "The gap in r²SCAN is typically 20 to 30% too narrow, by our tests."], "caution": "Some of these results are doubtful; see the notes after them.", "values": {"host_band_gap_eV": 9.19, "stable_charges": null, "transition_levels": [{"charges": "+4/+1", "above_valence_band_eV": null, "below_conduction_band_eV": null}, {"charges": "+1/0", "above_valence_band_eV": null, "below_conduction_band_eV": null}, {"charges": "0/-1", "above_valence_band_eV": null, "below_conduction_band_eV": null}]}, "structure": {"cell": {"a": 8.756, "b": 9.209, "c": 5.324}, "sites": [["Rb", "4a", 0.0011, 0.2065, 0], ["Al", "4a", 0.1875, 0.5832, 0.0196], ["Si", "4a", 0.1934, 0.416, 0.52], ["O", "4a", 0.0097, 0.415, 0.5184], ["O", "4a", 0.2423, 0.9595, 0.743], ["O", "4a", 0.2429, 0.0337, 0.2237], ["O", "4a", 0.2476, 0.7564, 0.1024]], "relaxed_in": "r²SCAN", "starting_structure": "a calculated one from the Materials Project"}, "ground_state": {"method": "r²SCAN", "program": "our DFT code", "energy_above_hull_meV_per_atom": 0, "magnetic_order": "none"}, "notes_on_the_results": {"notes": ["VASP then ran DD-RSH-CAM on eight of the defect's structures and on the perfect cell, with the atoms held. Those are the states that were stable in r²SCAN or might become so, with any other spin that lay lowest in PBEsol but that neither of the two could hold, and the hybrid hasn't tested any other charge. The valence-band top is the perfect cell's highest level, moved by r²SCAN's step from its k-point to the true top, and the gap of 9.2 eV is DD-RSH-CAM's by our DFT code. DD-RSH-CAM's share of exact exchange falls from 100% at short range to 42% at long range, which is the inverse of the crystal's electronic permittivity, and is half way between at 0.4 Å.", "As the Fermi level rises through the gap, the defect's charge seems to go from +4 to +1, then 0, then −1. (+4/+1) isn't settled: at a charge of +3, a further electron may well be held like the one before it, but this method can't show by how much. Whatever that state's energy, the charges +4 and +2 cross 1.42 eV above the valence-band top and 7.77 eV below the conduction-band bottom. The charge of +1 may not be stable at all, since the state at a charge of +3 may lie lower. (+1/0) isn't settled, and came out 1.79 eV above the valence-band top and 7.40 eV below the conduction-band bottom. (0/−1) isn't settled, and came out 4.64 eV above the valence-band top and 4.55 eV below the conduction-band bottom.", "Counting from the valence-band top, the study from r²SCAN's energies, in HSE06's gap of 6.3 eV, has (+2/+1) at 0.84 eV; (+1/0) at 1.86 eV; (0/−1) at 3.66 eV. That puts (+2/+1) 5.41 eV, (+1/0) 4.39 eV and (0/−1) 2.59 eV below HSE06's conduction-band bottom.", "At a charge of +4, with four unpaired electrons and 50% of the atoms' spin on one Mn, it has 4 O at 1.67 to 1.70 Å, where Al had 4 O at 1.73 to 1.76 Å. At a charge of +1, with three unpaired electrons and 91% of the atoms' spin on one Mn, it has 4 O at 1.74 to 1.81 Å, where Al had 4 O at 1.73 to 1.76 Å. At a charge of 0, with four unpaired electrons and 97% of the atoms' spin on one Mn, it has 4 O at 1.84 to 1.90 Å, where Al had 4 O at 1.73 to 1.76 Å. At a charge of −1, with five unpaired electrons and 97% of the atoms' spin on one Mn, it has 4 O at 1.99 to 2.01 Å, where Al had 4 O at 1.73 to 1.76 Å.", "At a charge of +4, DD-RSH-CAM leaves a force of 5.3 eV/Å, net of any in the perfect cell, on an atom, so that state might gain up to some tenths of an eV by relaxing.", "These further numbers aren't settled. By DD-RSH-CAM's own states, at +4, +2, +1, 0, −1 and −2, (+4/+1) lies 1.19 eV above the valence-band top."]}, "run_times": {"this_property": ["Our DFT code, r²SCAN DFPT permittivity and Born charges with their ground state (28 atoms, 24 k-points, further k-points of its own for the field's response): 19 s on 16 vCPUs (AMD EPYC).", "Our DFT code, RPA@r²SCAN dielectric matrix at one q-point with its ground state (28 atoms, 2 k-points, 1,791 empty bands, 150 eV screening cutoff): 52 s on 16 vCPUs (AMD EPYC).", "Our DFT code, DD-RSH-CAM single point (28 atoms, 18 k-points): 89 s on 16 vCPUs (AMD EPYC).", "Our DFT code, DD-RSH-CAM's screened stand-in single point with band energies (28 atoms, 18 k-points, bands at 1 k-point): 88 s on 16 vCPUs (AMD EPYC).", "Our DFT code, r²SCAN single point (28 atoms, 24 k-points): 16 s on 4 vCPUs (AMD EPYC).", "Our DFT code, HSE06 single point with band energies (28 atoms, 18 k-points, bands at 1 k-point): 2.0 min on 16 vCPUs (AMD EPYC).", "Our DFT code, r²SCAN single point with band energies (28 atoms, 54 k-points, bands at 4 k-points): 26 s on 4 vCPUs (AMD EPYC).", "Our DFT code, r²SCAN DFPT Γ-point phonons, permittivity and Born charges with their ground state (28 atoms, 24 k-points, further k-points of its own for the field's response): 70 s on 16 vCPUs (AMD EPYC).", "pydefect, finite-size charge corrections, 46 runs: 2 to 3 s each on 4 vCPUs, summing to 1.7 min.", "Its runs, timed or not, include those on the perfect crystal, and the semilocal search for the defect's structures."]}}